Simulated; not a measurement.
{"formula": "C16H12Ag2N8", "space_group": "P-1", "property": "effective masses", "method": {"name": "r²SCAN+rVV10 without spin–orbit coupling or phonons, as the bare bands' conductivity masses, averaged over each edge's carriers at 300 K", "program": "The DFT code and BoltzTraP2 26.3.1"}, "notes": ["A carrier's mass is the harmonic mean over directions.", "The distance to the next band is the least at one k-point, among the states within 0.1 eV of the edge.", "A density-of-states mass gives the effective density of states at 300 K, and can lie under the conductivity mass where a band isn't parabolic.", "Coordinates of k are in the reciprocal axes of the conventional cell.", "The remaining notes are on the crystal's structure and ground state.", "The gap in r²SCAN+rVV10 is typically 20 to 30% too narrow, by our tests."], "caution": "Some of these results are doubtful; see the notes after them.", "values": {"electron_mass_mₑ": 8.3, "electron_masses_by_direction_mₑ": {"at 7° from [1−10]": 4.6, "at 18° from [110]": 9.2, "at 10° from c": 26}, "electron_mass_within_layers_mₑ": 6.7, "electron_density_of_states_mass_mₑ": 5.6, "effective_density_of_conduction_states_at_300_K_per_cm3": 3.3e+20, "conduction_bottom_at": "zone-boundary point k = (0.5, 0.5, 0)", "distance_to_the_next_conduction_band_eV": 0.83, "hole_mass_mₑ": 2.6, "hole_masses_by_direction_mₑ": {"at 4° from a": 1.5, "at 16° from the normal to the ac plane": 3.1, "at 20° from the normal to the ab plane": 6.6}, "hole_mass_within_layers_mₑ": 2.3, "hole_density_of_states_mass_mₑ": 2.5, "effective_density_of_valence_states_at_300_K_per_cm3": 9.8e+19, "valence_top_at": "zone-boundary point k = (0.5, 0.5, 0)", "distance_to_the_next_valence_band_eV": 0.26}, "structure": {"cell": {"a": 7.077, "b": 8.074, "c": 8.192, "alpha": 88.59, "beta": 71.57, "gamma": 72.58}, "sites": [["Ag", "2i", 0.0347, 0.3822, 0.2099], ["C", "2i", 0.1969, 0.8168, 0.4811], ["C", "2i", 0.2298, 0.9724, 0.0146], ["C", "2i", 0.2762, 0.6655, 0.0066], ["C", "2i", 0.3437, 0.805, 0.9361], ["C", "2i", 0.3556, 0.6498, 0.4893], ["C", "2i", 0.3613, 0.2597, 0.7294], ["C", "2i", 0.434, 0.3876, 0.6122], ["C", "2i", 0.4814, 0.2183, 0.2117], ["N", "2i", 0.1338, 0.1115, 0.0794], ["N", "2i", 0.2147, 0.5534, 0.0705], ["N", "2i", 0.2934, 0.5376, 0.6007], ["N", "2i", 0.335, 0.2348, 0.3336], ["H", "2i", 0.0402, 0.803, 0.5249], ["H", "2i", 0.1986, 0.92, 0.5646], ["H", "2i", 0.1909, 0.2992, 0.7783], ["H", "2i", 0.2287, 0.8607, 0.351], ["H", "2i", 0.4183, 0.2487, 0.8399], ["H", "2i", 0.4193, 0.1307, 0.661]], "relaxed_in": "r²SCAN+rVV10", "starting_structure": "a measured one from the Crystallography Open Database"}, "ground_state": {"method": "r²SCAN+rVV10", "program": "dft", "energy_above_hull_meV_per_atom": 315, "magnetic_order": "none"}, "notes_on_the_results": {"notes": ["The remaining notes are on the crystal's structure and ground state.", "Its volume ends 8% smaller and its cell's c ends 6% shorter than in the measured structure from which it began. The calculation leaves out thermal and zero-point expansion."], "on_the_method": {"known_error": "We have no test on bands as narrow as its electrons', whose masses depend strongly on the functional, and whose real carriers often hop as small polarons, while in our tests the holes' masses of nine semiconductors were 13% off HSE06's."}}, "run_times": {"this_property": ["r²SCAN+rVV10 single point with band energies, 5 runs (38 atoms, 24 k-points): from 14 s (bands at 63 k-points) to 30 s (bands at 320 k-points) on 16 vCPUs (AMD EPYC), summing to 1.9 min.", "BoltzTraP2, band interpolation and Boltzmann transport (38 atoms, 3 bands, 390 irreducible k-points): 4 s on 4 vCPUs (AMD EPYC).", "Together these used 31 vCPU-minutes."]}}